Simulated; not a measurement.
{"formula": "Ru2Si", "space_group": "I4/mmm", "property": "Mössbauer parameters", "of": {"nucleus": "99Ru"}, "method": {"name": "r²SCAN", "program": "dft", "known_error": "In our tests its isomer shifts missed 11 measured ones by 0.06 mm/s on average, of a range of 1.9."}, "notes": ["The parameters are for atoms at rest. Velocities are for the γ ray of 89.4 keV. The coupling is eQVzz, for the excited level's tabulated quadrupole moment Q of +231 mb (Stone, IAEA, INDC(NDS)-0833, 2021).", "The isomer shift is against Ru metal, from the density at the nucleus by a straight line that is fitted to the measured shifts of 11 sites. Four of those are complex ions, which we calculated in salts of our own choice. We haven't compared this nucleus's calculated couplings with measured ones."], "caution": "The crystal's structure or ground state is in some doubt; see the notes after the results.", "structure": {"cell": {"a": 2.866, "c": 9.383}, "sites": [["Ru", "4e", 0, 0, 0.3507], ["Si", "2a", 0, 0, 0]], "relaxed_in": "r²SCAN", "starting_structure": "a calculated one from the Alexandria database"}, "values": {"sites": {"Ru": {"isomer_shift_mm_per_s": -0.31, "quadrupole_coupling_mm_per_s": 0.26, "Vzz_1e21_V_per_m2": 3.32, "asymmetry": 0, "Vzz_axis": "along c"}}}, "ground_state": {"method": "r²SCAN", "program": "dft", "energy_above_hull_meV_per_atom": 69, "magnetic_order": "none"}, "notes_on_the_results": {"notes": ["By Löwdin's projections, Ru's d orbitals hold 7.41 electrons, and dxy + dx²−y² − (dxz + dyz)/2 − dz² is +0.06, with z along the axis of Vzz. These counts move charge from anions to cations, so they compare only between sites with like neighbours, and to about 0.03 electron. A positive imbalance makes Vzz more positive, but uneven p orbitals, which aren't counted, often outweigh it.", "The remaining notes are on the crystal's structure and ground state.", "Another structure of this formula, one from the Materials Project in space group Pnma, lies 29 meV per atom below the crystal."]}, "run_times": {"this_property": ["r²SCAN single point with electric field gradients (3 atoms, 25,600 k-points): 5 s on 16 vCPUs (AMD EPYC).", "r²SCAN single point with electric field gradients (3 atoms, 9,600 k-points): 18 s on 4 vCPUs (Intel Xeon).", "r²SCAN single point (3 atoms, 6,561 k-points): 19 s on 4 vCPUs (Intel Xeon).", "Together these used 3.8 vCPU-minutes."]}}